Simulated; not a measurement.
{"formula": "LaAu2GaAl", "space_group": "P4/nmm", "property": "Mössbauer parameters", "of": {"nucleus": "197Au"}, "method": {"name": "r²SCAN", "program": "dft", "known_error": "Those of linear gold(I) were 11 to 38% too small, and those of square-planar gold(III) up to 1.9 mm/s off, most of all where the measured one is near zero."}, "notes": ["Spin–orbit coupling is left out, which can move the gradients at and beside Au. In our tests it moved some heavy elements' by next to nothing, and Bi's in Bi₂Se₃ by over half.", "The line was fitted to shifts from −1.47 to +2.45 mm/s, so one outside that range may be further off."], "structure": {"origin_choice": 2, "cell": {"a": 4.432, "c": 10.596}, "sites": [["La", "2c", 0.25, 0.25, 0.2453], ["Au", "2a", 0.75, 0.25, 0], ["Au", "2c", 0.25, 0.25, 0.6261], ["Ga", "2c", 0.25, 0.25, 0.8666], ["Al", "2b", 0.75, 0.25, 0.5]], "relaxed_in": "r²SCAN", "starting_structure": "a calculated one from the Open Quantum Materials Database"}, "values": {"sites": {"Au1": {"isomer_shift_mm_per_s": null, "quadrupole_splitting_mm_per_s": -0.84, "Vzz_1e21_V_per_m2": -7.95, "asymmetry": 0, "Vzz_axis": "along c"}, "Au2": {"isomer_shift_mm_per_s": null, "quadrupole_splitting_mm_per_s": 0.7, "Vzz_1e21_V_per_m2": 6.57, "asymmetry": 0, "Vzz_axis": "along c (towards a neighbouring Ga)"}}}, "ground_state": {"method": "r²SCAN", "program": "dft", "energy_above_hull_meV_per_atom": 0, "magnetic_order": "none"}, "notes_on_the_results": {"notes": ["The parameters are for atoms at rest. Velocities are for the γ ray of 77.3 keV. The splitting has the sign of eQVzz, for the ground level's tabulated quadrupole moment Q of +547 mb (Stone, IAEA, INDC(NDS)-0833, 2021). A site's number counts its element's sites in the structure's order.", "At Au1 the isomer shift comes out as +3.32 mm/s.", "At Au2 the isomer shift comes out as +5.11 mm/s.", "By Löwdin's projections in the DFT code, Au1's d orbitals hold 9.59 electrons, and dxy + dx²−y² − (dxz + dyz)/2 − dz² is +0.03, with z along the axis of Vzz; Au2's d orbitals hold 9.52 electrons, and dxy + dx²−y² − (dxz + dyz)/2 − dz² is 0.00, with z along the axis of Vzz. These counts move charge from anions to cations, so they compare only between sites with like neighbours, and to about 0.03 electron. A positive imbalance makes Vzz more positive, but uneven p orbitals, which aren't counted, often outweigh it.", "The isomer shift is against a source in Pt, from the density at the nucleus by a straight line that is fitted to the measured shifts of 12 sites. It misses those by nearly a fifth of their range, so the shift isn't given as a value."]}, "run_times": {"this_property": ["r²SCAN single point with electric field gradients (10 atoms, 1,960 k-points): 61 s on 4 vCPUs (Intel Xeon).", "r²SCAN single point with electric field gradients on a coarser k-mesh as a check (10 atoms, 968 k-points): 76 s on 4 vCPUs (Intel Xeon).", "r²SCAN single point (10 atoms, 432 k-points): 24 s on 4 vCPUs (AMD EPYC).", "Together these used 11 vCPU-minutes."]}}